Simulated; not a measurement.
{"formula": "CaPbSiO5", "space_group": "C2/c", "property": "refractive index and optical absorption", "method": {"name": "r²SCAN by independent particles, moved to HSE06's gap, without excitons, local fields, phonons or spin–orbit coupling", "program": "dft", "known_error": "In our tests on 54 crystals with direct gaps over 1.2 eV, it missed the refractive index measured below the gap by 3% on average, while Abbe numbers were about a quarter too high, and absorption near the edge was often only half the measured."}, "notes": ["If p, d or f levels of Pb form a band edge, spin–orbit coupling mixes them, which can brighten a weak or forbidden transition, though not one that parity forbids, and can shrink the spread between polarisations.", "The onsets share the error of HSE06's gap. In our tests on 150 semiconductors to which it gave 1 to 4 eV, HSE06 missed the measured gap by 0.3 eV on average, and was up to about 1 eV too narrow in ionic ones.", "The remaining notes are on the crystal's structure and ground state.", "The gap in r²SCAN is typically 20 to 30% too narrow, by our tests."], "values": {"refractive_index_at_long_wavelengths": 1.89, "electronic_permittivity": 3.56, "refractive_index_at_589_nm": 1.93, "refractive_index_at_589_nm_by_polarisation": {"at 10° from a": 1.9, "along b": 1.94, "at 12° from c": 1.95}, "birefringence_at_long_wavelengths": 0.051, "birefringence_at_589_nm": 0.054, "abbe_number": 26, "onset_of_direct_absorption_at_1_per_μm_eV": 3.94, "onset_above_band_gap_eV": 0.61, "onset_of_direct_absorption_at_10_per_μm_eV": 4.5, "direct_absorption_at_589_nm_per_μm": 0, "efficiency_of_an_ideal_solar_cell_0.5_μm_thick_by_direct_absorption_percent": 0.1}, "structure": {"cell": {"a": 6.778, "b": 9.124, "c": 7.284, "beta": 112.47}, "sites": [["Ca", "4e", 0, 0.3455, 0.25], ["Pb", "4a", 0, 0, 0], ["Si", "4e", 0, 0.6819, 0.25], ["O", "4e", 0, 0.1001, 0.25], ["O", "8f", 0.1212, 0.215, 0.6403], ["O", "8f", 0.1627, 0.4305, 0.9152]], "relaxed_in": "r²SCAN", "starting_structure": "a calculated one from the Alexandria database"}, "ground_state": {"method": "r²SCAN", "program": "dft", "energy_above_hull_meV_per_atom": 25, "magnetic_order": "none"}, "notes_on_the_results": {"notes": ["Every transition is moved up by 1.04 eV, which makes the least direct gap 3.53 eV, as in HSE06. The band gap in HSE06 is 3.33 eV, and without phonons nothing is absorbed between the two.", "The transition across r²SCAN's least direct gap, at Γ, is forbidden or nearly so: its Kane energy 2|p|²/m is under 0.01 eV. The first transition at that point whose mean Kane energy is 1 eV or more lies 0.73 eV higher.", "Direct absorption that is under 1 per μm, but can still matter in a thick piece, begins at the least direct gap of 3.53 eV.", "Some polarisation reaches 1 per μm at 3.85 eV, and at 4.25 eV all of them do, a spread of 0.40 eV. The first polarisation lies at 37° from a and the last along b, 90° apart.", "Up to 11 eV, the mean ε₂, smoothed by 0.1 eV, has peaks of 2.5 at 5.0 eV, 2.0 at 7.7 eV and 4.1 at 9.3 eV."]}, "run_times": {"this_property": ["HSE06 single point with band energies (16 atoms, 48 k-points, bands at 4 k-points): 19 s on 16 vCPUs (Intel Xeon).", "r²SCAN single point with independent-particle optics (16 atoms, 84 k-points, 115 bands, k·p interpolation between the k-points): 1.7 min on 4 vCPUs (Intel Xeon).", "r²SCAN single point with independent-particle optics (16 atoms, 84 k-points, 1 k-point for the optics, 33 empty bands): 30 s on 4 vCPUs (Intel Xeon).", "Together these used 14 vCPU-minutes."]}}